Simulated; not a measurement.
{"defect": "interstitial H", "place": "0.1 Å into the Si from interface 2, the lower (001) face of Si under HfSiO₄", "stack": "HfSiO₄ on Si(001)", "series": ["interstitial H in a stack of HfSiO₄ on Si(001), by its depth at interface 2, the lower (001) face of Si under HfSiO₄"], "model": "The clean cell has 234 atoms and is 10.9 × 10.9 Å in the plane. It repeats 17 Å of Si and 16 Å of amorphous HfSiO₄, with no vacuum. The cell is a periodic stack of 17 Å of Si(001), at its own r²SCAN lattice in the plane, and 16 Å of amorphous HfSiO₄, of about 5.5 g/cm³. The channel's two faces have 24 Si–O and 4 Si–H bonds, and 2 Si–Si between their own atoms. The film has just enough oxygen to close every shell. The learned potentials NEP89 and PET-MAD melted the film and cooled it over about 160 ps, with restraints that kept the faces' chosen bonds, the layers and a small dipole, and kept it from crystallising. It was chosen from several such quenches for a clean gap and a weak field in the channel, in r²SCAN. r²SCAN made and undid 24 defects in it, to let it settle, and relaxed its atoms and its period. A real interface has many local structures, and this is only one model.", "method": "Plane-wave PAW DFT in our DFT code, with waves that fade out about a cutoff of 510 eV and end at 561, the one k-point (¼, ¼, ¼) and 0.01 eV of Gaussian smearing. The meta-GGA r²SCAN and the screened hybrid HSE06 each relaxed all the atoms, at a fixed lattice. The learned potential PET-MAD, which knows no charge, relaxed 74 starts near this site and proposed 21 forms. Rough neutral single points, and then the relaxed states' orbitals, suggested which charges could be stable with the Fermi level between about -1.6 and 2.6 eV on HSE06's scale below. No charge past ±4 was tried, nor past ±2 in a cell that differs from the clean one only by an O atom or an added H. r²SCAN relaxed the likeliest forms, and some that were built by rule, with the charge +1, 0 or −1. In each charge that it held, it also relaxed any new form among the lowest two that another learned potential found from those forms and 32 or more distortions. That search had two rounds, whose starts and forms are counted together, repeats included. The second had more and other distortions, and handed up to twice as many forms to r²SCAN. HSE06 relaxed the lowest of them and further starts, with the charge +1, 0 or −1. Each charge's lowest state was then solved again, in every functional, with a free spin and a search for lower electronic states. A charge counts only if it stays at the defect. Its periodic images are removed by this study's own solution of Komsa and Pasquarello's model, with a Gaussian charge and a fitted dipole between layers of calculated permittivity, lined up at the far atoms. As a check, HSE06 relaxed each state again in a cell of twice the area, without that search. A layer's band edges are calculated apart, in the same functional on a k-mesh, and lined up by the potential at its inner atoms. They are the bulk material's, and lack a thin layer's confinement, though a monolayer's are those of the lone sheet. A crystal's have r²SCAN's shift from spin–orbit coupling, which nothing else has, and a glass's lie in the tails of its bands. No energy has vibrations or temperature.", "known_errors": "Against 10 measured levels of dangling bonds at Si and SiC under SiO₂, HSE06 was 0.58 eV off on average (28% of the gap). That failed our check, as it did no better between like cases than predicting no change. On Si its +1/0 levels were on average 0.31 eV too low (28%), and its 0/−1 levels 0.13 eV too high (12%). On SiC those of a C adatom over a second-layer C, which may not be the measured centre, were 2.01 eV too high (62%). Against 46 measured levels of main-group defects in bulk crystals, placed in the middle of such stacks' channels, HSE06 gave a value for 43, and was 0.13 eV off on average (7% of the gap). That missed our marks, but beat predicting no change between like cases. Against 24 measured levels of transition metals placed likewise, HSE06 was 0.18 eV off on average (13% of the gap). That passed our check. Against 9 measured levels in insulators, which are less surely assigned, HSE06 gave a value for 7, and was 0.54 eV off on average (8% of the insulator's calculated gap), mostly too low. That missed our marks, but beat predicting no change between like cases. Against 36 measured valence offsets at insulators, HSE06 was 0.73 eV off on average (36% of their size), mostly too low. That missed our marks, but beat predicting no change between like cases. HSE06's isotropic hyperfine couplings were a median of 22% from 9 measured ones. That missed our marks, but beat predicting no change between like cases. A 4×4 k-mesh moved r²SCAN's formation energies of seven defects by up to 0.03 eV (about 1%) in a stack on Si that is 12 Å wide, and a Si vacancy's by 0.18 eV (about 5%) in one of 11 Å. The search for forms had one round unless the method says two, and it can miss a lower one, above all in a glass. After one round, a harder search put some charge over 0.1 eV lower in r²SCAN in 18 of 70 random defects, by 0.55 eV on average (19% of those formation energies) and up to 1.3. After two, a third round did so in 8 of 50 others, by 0.47 eV on average (23% of those formation energies) and up to 1.0. A state with fewer than two unpaired electrons had our DFT code's light search for lower electronic states, and its standard one lowered none of 180 such states. In 139 defects, VASP's r²SCAN levels on the same structures differed by 0.02 eV on average (0.8% of the first layer's HSE06 gap).", "notes": ["In HSE06's charge 0 and −1 the defect's rebonding has left Si17 short of a bond, about 5 Å away and 3.3 Å into the Si from interface 2, the lower (001) face of Si under HfSiO₄. In charge 0 an unpaired electron is centred there. A carrier on such an atom counts as staying at the defect, but the place given and the model of the images don't follow it there. "], "conventions": "Edges, levels and orbitals count from each functional's own valence edge of Si, where that layer comes nearest to the defect. A formation energy has the Fermi level there, and exchanges atoms with H₂ molecules. Atoms keep their numbers in the clean stack. The near atoms' places count from the defect's centre, with z across the layers. Each is at its periodic image nearest that, so a bond may cross the cell's edge. An IAO charge is an atom's charge in our DFT code's intrinsic atomic orbitals. A distortion includes any shift of whole layers against each other, which so small a cell can exaggerate.", "band_edges_eV": {"HSE06": {"Si": {"valence": 0.0, "conduction": 1.13}, "amorphous HfSiO₄": {"valence": -3.34, "conduction": 2.56}}, "HISS": {"Si": {"valence": 0.0, "conduction": 1.41}, "amorphous HfSiO₄": {"valence": -3.78, "conduction": 2.95}}, "TASK": {"Si": {"valence": 0.0, "conduction": 1.0}, "amorphous HfSiO₄": {"valence": -3.09, "conduction": 2.63}}, "r²SCAN": {"Si": {"valence": 0.0, "conduction": 0.76}, "amorphous HfSiO₄": {"valence": -2.79, "conduction": 1.96}}, "G₀W₀ from HSE06, in the bulk crystal, on HSE06's scale, with no like correction to the defect's levels": {"known_error": "G₀W₀'s edges aren't shown to be better than the hybrids'.", "Si": {"valence": -0.55, "conduction": 0.86}}}, "lowest held charges as the Fermi level rises through the gap of Si": {"HSE06": ["+1", "−1"], "HISS": ["+1", "−1"], "TASK": ["+1", "−1"], "r²SCAN": ["+1", "−1"]}, "charge_transition_levels": [{"charges": "+1/0", "eV": {"HSE06": 1.05, "HISS": 1.17, "TASK": 0.58, "r²SCAN": 0.63}, "against Si": {"in the gap": ["HSE06", "HISS", "TASK", "r²SCAN"]}, "in_HSE06": {"both_charges_can_be_the_lowest": false, "mass_weighted_distortion_angstrom_root_u": 7.5, "note": "The two charges differ in their bonds, so the distortion and any relaxation energy include that rebonding, which may have a barrier.", "from the edges of Si, eV": {"over_valence": 1.05, "under_conduction": 0.07}, "from the edges of amorphous HfSiO₄, eV": {"over_valence": 4.39, "under_conduction": 1.51}, "eV in a cell of twice the area": 1.06}}, {"charges": "+1/−1", "eV": {"HSE06": 0.78, "HISS": 0.99, "TASK": 0.44, "r²SCAN": 0.47}, "against Si": {"in the gap": ["HSE06", "HISS", "TASK", "r²SCAN"]}, "in_HSE06": {"both_charges_can_be_the_lowest": true, "mass_weighted_distortion_angstrom_root_u": 7.8, "note": "The two charges differ in their bonds, so the distortion and any relaxation energy include that rebonding, which may have a barrier.", "from the edges of Si, eV": {"over_valence": 0.78, "under_conduction": 0.35}, "from the edges of amorphous HfSiO₄, eV": {"over_valence": 4.11, "under_conduction": 1.78}, "eV in a cell of twice the area": 0.77}}, {"charges": "0/−1", "eV": {"HSE06": 0.5, "HISS": 0.82, "TASK": 0.3, "r²SCAN": 0.31}, "against Si": {"in the gap": ["HSE06", "HISS", "TASK", "r²SCAN"]}, "in_HSE06": {"both_charges_can_be_the_lowest": false, "mass_weighted_distortion_angstrom_root_u": 2.7, "from the edges of Si, eV": {"over_valence": 0.5, "under_conduction": 0.62}, "from the edges of amorphous HfSiO₄, eV": {"over_valence": 3.84, "under_conduction": 2.06}, "at the fixed atoms of charge 0": {"vertical_level_eV": 0.86, "relaxation_energy_eV": 0.35}, "eV in a cell of twice the area": 0.48}}], "U = E(q+1) + E(q−1) − 2E(q), in eV, by q": {"0": {"HSE06": -0.55, "HISS": -0.35, "TASK": -0.27, "r²SCAN": -0.31}}, "agreement_of_the_functionals": {"formation_energies_of_one_sign": "3 of 3"}, "run_times": ["r²SCAN relaxation in our DFT code, 20 runs (234 to 235 atoms): 90 to 1,305 s each on 16 vCPUs (AMD EPYC, Intel Xeon).", "search of the defect's forms with the learned potential PET-MAD, 2 runs (235 atoms): 279 to 403 s each on 16 vCPUs (Intel Xeon).", "r²SCAN single point with a search for lower states in our DFT code, 4 runs (234 to 235 atoms): 191 to 598 s each on 16 vCPUs (AMD EPYC, Intel Xeon).", "r²SCAN rough single points on the proposed forms in our DFT code, 4 runs (235 atoms): 82 to 208 s each on 16 vCPUs (AMD EPYC, AMD EPYC 9755, Intel Xeon).", "relaxations with a learned potential, and not DFT, 4 runs (235 atoms): 5 to 13 s each on one shared H100.", "HSE06 relaxation in our DFT code, 5 runs (234 to 235 atoms): 313 to 2,814 s each on 16 vCPUs (AMD EPYC, Intel Xeon).", "HSE06 single point with a search for lower states in our DFT code (234 atoms): 46 s on one H200.", "HSE06 single point with a search for lower states in our DFT code, 4 runs (235 atoms): 939 to 1,729 s each on 32 vCPUs (AMD EPYC, Intel Xeon).", "HISS single point with a search for lower states in our DFT code, 3 runs (235 atoms): 962 to 1,780 s each on 32 vCPUs (AMD EPYC, AMD EPYC 9755, Intel Xeon).", "HISS single point with a search for lower states in our DFT code (234 atoms): 94 s on one H100.", "TASK single point with a search for lower states in our DFT code, 4 runs (234 to 235 atoms): 209 to 668 s each on 16 vCPUs (AMD EPYC, Intel Xeon).", "HSE06 relaxation in our DFT code (468 atoms): 43 s on one H200.", "HSE06 relaxation in our DFT code, 3 runs (469 atoms): 47 to 91 s each on one H100."]}